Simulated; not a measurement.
{"formula": "Y3Nb3Ru10B4", "space_group": "Amm2", "property": "relaxed structure and formation energy", "method": {"name": "r²SCAN", "program": "dft", "known_error": "On alloys and other crystals with few anions or none in our tests, it missed measured formation enthalpies by 0.05 eV per atom and volumes by 1.5% on average. Its competing phases and elements may have used any of our builds. Put on one zero, their energies agreed within 0.13 meV per atom in nine of ten, but about one magnetic run in fifty ended in another state."}, "notes": ["A learned potential took the relaxation's first steps, and DFT finished it. No distortion of lower symmetry was looked for, except any that an order of spins or orbitals brings, so the crystal may be unstable against one.", "The hull is built from a list of measured and predicted phases of these elements, in the same method. Most of those were relaxed by a learned potential and then loosely by DFT, which in a few left the potential's cell as it was.", "In our tests the cohesive energies of 22 transition metals missed by 0.4 eV per atom on average, and a compound carries its elements' errors in proportion.", "The states at the Fermi level are averaged over about 0.1 eV.", "A label such as Y1 counts that element's sites, in the structure's order.", "Our list of phases has no other structure of this formula, so none was compared."], "values": {"formation_energy_eV_per_atom": -0.524, "energy_above_hull_meV_per_atom": 0, "cohesive_energy_eV_per_atom": 6.49, "band_gap_eV": 0.0, "states_at_fermi_level_per_eV_per_atom": 0.52, "unenhanced_sommerfeld_coefficient_mJ_per_K2_per_mol_of_atoms": 1.23, "density_g_per_cm3": 9.38, "volume_Å3_per_atom": 14.16, "magnetic_order": "none", "dimensions_of_bonding": 3, "is_polar": true, "nearest_neighbours_Å": {"Ru–B": 2.23, "Nb–Ru": 2.67, "Y–B": 2.76}, "neighbours": {"Y1 and Y2": "3 B at 2.76 to 2.90 Å, 10 Ru at 2.84 to 3.11 Å, 2 Y at 3.10 Å and 2 Nb at 3.51 to 3.53 Å", "Nb1": "10 Ru (2 at 2.71, 4 at 2.79 and 4 at 2.90 Å), 3 B (1 at 2.71 and 2 at 2.84 Å) and 4 Nb (2 at 3.10 and 2 at 3.56 Å)", "Nb2": "8 Ru (2 at 2.67, 2 at 2.68 and 4 at 2.70 Å), 3 Nb (2 at 3.10 and 1 at 3.56 Å) and 3 Y (2 at 3.51 and 1 at 3.53 Å)", "Ru1": "4 B (2 at 2.23 and 2 at 2.27 Å), 6 Ru (4 at 2.81 and 2 at 3.10 Å) and 4 Y at 2.84 Å", "Ru2": "4 B at 2.26 Å, 6 Ru (2 at 2.67, 2 at 2.82 and 2 at 3.10 Å), 2 Nb at 2.71 Å and 2 Y at 2.93 Å", "Ru3": "2 B at 2.23 Å (88° apart), 4 Nb (2 at 2.70 and 2 at 2.79 Å), 5 Ru at 2.74 to 3.10 Å and 2 Y at 3.11 Å", "Ru4": "2 B at 2.25 Å (87° apart), 2 Nb at 2.67 Å, 6 Ru at 2.81 to 3.16 Å and 4 Y (2 at 2.93 and 2 at 2.98 Å)", "Ru5": "2 B at 2.23 Å (88° apart), 6 Ru at 2.67 to 3.16 Å, 4 Nb (2 at 2.68 and 2 at 2.90 Å) and 2 Y at 3.01 Å", "Ru6": "2 B at 2.23 Å (88° apart), 2 Nb at 2.70 Å, 5 Ru at 2.82 to 3.12 Å and 4 Y (2 at 2.91 and 2 at 2.98 Å)", "B1": "6 Ru (4 at 2.25 and 2 at 2.27 Å) and 3 Y (1 at 2.80 and 2 at 2.87 Å)", "B2 and B3": "6 Ru at 2.23 to 2.26 Å, 1 Nb at 2.71 to 2.84 Å and 2 Y at 2.76 to 2.90 Å"}, "lowest_mixture_of_other_formulas": [{"formula": "Y2NbRu5B2", "space_group": "P4/mbm", "share_of_atoms": 0.5, "formation_energy_eV_per_atom": -0.507, "structure_is_from": "Alexandria"}, {"formula": "YNb2Ru5B2", "space_group": "Cmmm", "share_of_atoms": 0.5, "formation_energy_eV_per_atom": -0.533, "structure_is_by_analogy": true}], "energy_above_that_mixture_meV_per_atom": -4}, "structure": {"cell": {"a": 3.097, "b": 13.556, "c": 13.489}, "sites": [["Y", "2a", 0, 0, 0], ["Y", "4d", 0, 0.1754, 0.3263], ["Nb", "2a", 0, 0, 0.6506], ["Nb", "4d", 0, 0.2481, 0.0752], ["Ru", "2b", 0.5, 0, 0.3301], ["Ru", "2b", 0.5, 0, 0.8153], ["Ru", "4e", 0.5, 0.101, 0.5122], ["Ru", "4e", 0.5, 0.1058, 0.1506], ["Ru", "4e", 0.5, 0.1698, 0.7143], ["Ru", "4e", 0.5, 0.1743, 0.9294], ["B", "2a", 0, 0, 0.2073], ["B", "2a", 0, 0, 0.4495], ["B", "4d", 0, 0.1209, 0.8228]], "relaxed_in": "r²SCAN", "before_relaxation": {"source": "a guess, made by putting other elements into another crystal's structure, and relaxing or resizing it with learned potentials", "space_group": "Amm2", "cell": {"a": 3.1, "b": 13.587, "c": 13.566}, "sites": [["Y", "2a", 0, 0, 0], ["Y", "4d", 0, 0.1748, 0.3269], ["Nb", "2a", 0, 0, 0.65], ["Nb", "4d", 0, 0.2482, 0.0757], ["Ru", "2b", 0.5, 0, 0.3307], ["Ru", "2b", 0.5, 0, 0.815], ["Ru", "4e", 0.5, 0.1019, 0.5118], ["Ru", "4e", 0.5, 0.1068, 0.1513], ["Ru", "4e", 0.5, 0.1697, 0.7147], ["Ru", "4e", 0.5, 0.1746, 0.9293], ["B", "2a", 0, 0, 0.206], ["B", "2a", 0, 0, 0.4521], ["B", "4d", 0, 0.121, 0.8228]]}}, "notes_on_the_results": {"notes": ["The formation energy is relative to hcp Y (ferromagnetic in r²SCAN, unlike the real metal; the moments lower that metal by about 40 meV per Y atom), bcc Nb, hcp Ru and α-rhombohedral B.", "The relaxed crystal is itself among the listed phases, one built by analogy with a form of Sc₃Nb₃Ru₁₀B₄.", "No lower state came from starting with parallel spins."]}, "run_times": {"relaxation_and_ground_state": ["The learned potential PET-MAD, first guess at the structure, which DFT may not use (20 atoms): 7 s on 4 vCPUs (AMD EPYC).", "r²SCAN single point, 2 runs (20 atoms): 26 s (108 k-points, light settings) and 33 s (32 k-points, spin-polarised) on 4 vCPUs (Intel Xeon).", "r²SCAN single point, 3 runs (20 atoms): from 18 s (108 k-points, spin-polarised, light settings) to 28 s (312 k-points) on 16 vCPUs (AMD EPYC), summing to 74 s.", "r²SCAN relaxation (20 atoms, 126 k-points, 5 steps): 22 s on 16 vCPUs (AMD EPYC).", "r²SCAN single point with band energies (20 atoms, 144 k-points, bands at 157 k-points): 32 s on 16 vCPUs (AMD EPYC).", "Together these used 39 vCPU-minutes."]}}